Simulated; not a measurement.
{"formula": "Pd2Au2Zn3", "space_group": "C2/m", "property": "orbital make-up of the electronic states", "method": {"name": "r²SCAN, with Löwdin's projections of the states", "program": "our DFT code", "known_error": "In our tests on 61 crystals, our DFT code and VASP agreed within 0.05 eV on a centre and 1 point on a share nine times in ten, but another choice of orbitals often changes a share by 10 to 60% of itself, and typically moves a centre by 0.1 eV, or by 0.3 for an early metal's d and 0.7 for a metal's p."}, "notes": ["Our DFT code projects the states on free atoms' orbitals, made orthogonal by Löwdin's method, and our own script averages over energy, so counts and shares are approximate.", "A shell's centre is the mean energy of the middle 80% of its filled states, over all its element's atoms, and its marks are the means around their 10% and 90% points. Its count includes its share of the bonds, so a formally empty shell has one too.", "In our tests against measurement (in arXiv:1505.05245 and arXiv:2007.11150), r²SCAN put the d states of Zn and Cd 1.6 to 3.2 eV too high.", "Energies are from the Fermi level, and states are counted down to −12 eV, or −17 for Zn 3d. A shell may have gaps between its marks, so its centre is a mean and needn't be a level. Weight in a distant band can pull a mark far out, and the centre too.", "Densities of states are of both spins, and are converged to about 5%, except beside narrow peaks and in dips. Those at the Fermi level are averaged over about 0.1 eV, so beside a steep edge they take in its tail.", "These states are calculated without spin–orbit coupling, which would split Au 5d."], "caution": "Some of these results are doubtful; see the notes after them.", "values": {"filled_shells": {"Pd 4d": {"electrons_per_atom": 9.6, "centre_eV": -3.16, "lower_mark_eV": -5.5, "upper_mark_eV": -1.9}, "Au 5d": {"electrons_per_atom": 9.8, "centre_eV": -4.87, "lower_mark_eV": -6.8, "upper_mark_eV": -3.1}, "Zn 3d": {"electrons_per_atom": 10.0, "centre_eV": -7.6, "lower_mark_eV": -8.0, "upper_mark_eV": -6.6}}, "states_at_the_fermi_level_per_eV_per_atom": 0.23, "mean_states_per_eV_per_atom_in_ranges_from_the_fermi_level": {"−1.5 to 0 eV": 0.27, "−0.3 to 0 eV": 0.23, "0 to 0.3 eV": 0.24, "0 to 1.5 eV": 0.29}, "shares_at_the_fermi_level_percent": {"Pd 4d": 15, "Au 5d": 6, "Zn 3d": 1, "the rest": 79}, "states_at_the_fermi_level_per_eV_per_atom_of_its_element": {"Pd 4d": 0.12, "Au 5d": 0.046, "Zn 3d": 0.005}}, "structure": {"cell": {"a": 7.998, "b": 4.027, "c": 7.872, "beta": 118.4}, "sites": [["Pd", "4i", 0.2583, 0, 0.8764], ["Au", "4i", 0.241, 0, 0.3765], ["Zn", "2a", 0, 0, 0], ["Zn", "4i", 0.4891, 0, 0.2528]], "relaxed_in": "r²SCAN", "starting_structure": "a calculated one from the Alexandria database"}, "ground_state": {"method": "r²SCAN", "program": "our DFT code", "energy_above_hull_meV_per_atom": 48, "magnetic_order": "none"}, "notes_on_the_results": {"notes": ["Within 1.5 eV of the Fermi level the density of states, per eV and atom and averaged over about 0.1 eV, is highest (0.39) at −1.35 eV. Within 1.5 eV of the Fermi level it is lowest (0.21) at −0.65 eV.", "The rest of the states lies in shells that aren't named, such as most elements' outer s, or in no orbital, as between the atoms. At the Fermi level it is so large that the named shells are a poor description. Most metals' empty p shells aren't projected on, so their neighbours' counts and shares take in part of that weight."]}, "run_times": {"this_property": ["Our DFT code, r²SCAN single point with density of states (7 atoms, 10×10×10 k-mesh, 19×19×19 k-mesh for the density of states): 62 s on 16 vCPUs (AMD EPYC)."]}}